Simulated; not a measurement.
{"formula": "Ba2YCr3O7", "space_group": "Pmmm", "property": "Bader charges", "method": {"name": "r²SCAN+U (U = 1 eV on Cr), with Bader's analysis of the density", "program": "our DFT code", "known_error": "In our tests on over 100 crystals, our DFT code's and VASP's mean charges of an element differed by 0.01 e in the median, and by about 0.3 e at most, in perchlorates, where our DFT code's match a calculation with all the electrons."}, "notes": ["Sites are numbered by element in the order of the structure's list, and are given only where an element's atoms differ by 0.05 e or more.", "A Bader charge is not an oxidation state: in a salt it's usually smaller, and in an alloy it also counts how the atoms share the space.", "Our own script averages the atoms' charges, and gives any maximum of the density on a bond between two like atoms of a non-metal or metalloid to those atoms.", "The remaining notes are on the crystal's structure and ground state.", "In our tests on oxides, the gap in r²SCAN with a U missed measured ones by 0.5 eV on average, and was about as often too wide as too narrow.", "r²SCAN+U can choose the wrong magnetic order, or give one to a crystal that really has none."], "caution": "The crystal's structure or ground state is in some doubt; see the notes after the results.", "values": {"mean_charges_e": {"Ba": 1.52, "Y": 2.2, "Cr": 1.49, "O": -1.39}, "charges_of_unlike_sites_e": {"Cr1": 1.31, "Cr2": 1.59}, "mean_basin_volumes_Å3": {"Ba": 21.8, "Y": 12.1, "Cr": 10.9, "O": 12.4}}, "structure": {"cell": {"a": 3.884, "b": 3.96, "c": 11.391}, "sites": [["Ba", "2q", 0, 0, 0.3191], ["Y", "1a", 0, 0, 0], ["Cr", "1h", 0.5, 0.5, 0.5], ["Cr", "2t", 0.5, 0.5, 0.1471], ["O", "1d", 0.5, 0, 0.5], ["O", "2r", 0, 0.5, 0.1246], ["O", "2s", 0.5, 0, 0.125], ["O", "2t", 0.5, 0.5, 0.3233]], "relaxed_in": "r²SCAN+U (U = 1 eV on Cr)", "starting_structure": "a calculated one from the Materials Project"}, "ground_state": {"method": "r²SCAN+U", "program": "our DFT code", "energy_above_hull_meV_per_atom": 54, "magnetic_order": "antiferromagnetic"}, "notes_on_the_results": {"notes": ["The remaining notes are on the crystal's structure and ground state.", "The lowest calculated mixture of competing phases rests on the fitted energy of Cr, with which that metal's compounds are usually off by 0.1 eV for each of its atoms, and seldom by over 0.3. Alloys and other metal-rich compounds of Cr are left out in r²SCAN+U, and one of them might lower the mixture."]}, "run_times": {"this_property": ["Our DFT code, r²SCAN+U single point with Bader charges (26 atoms, 144 k-points, spin-polarised): 56 s on 16 vCPUs (AMD EPYC)."]}}